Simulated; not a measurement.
{"formula": "MgAs2", "space_group": "P2_1/c", "property": "refractive index and optical absorption", "method": {"name": "r²SCAN+rVV10 by independent particles, moved to HSE06's gap, without excitons, local fields, phonons or spin–orbit coupling", "program": "dft", "known_error": "In our tests on 54 crystals with direct gaps over 1.2 eV, it missed the refractive index measured below the gap by 3% on average, while Abbe numbers were about a quarter too high, and absorption near the edge was often only half the measured."}, "notes": ["The onsets share the error of HSE06's gap. In our tests on 150 semiconductors to which it gave 1 to 4 eV, HSE06 missed the measured gap by 0.3 eV on average, and was up to about 1 eV too narrow in ionic ones."], "caution": "Some of these results are doubtful; see the notes after them.", "values": {"refractive_index_at_long_wavelengths": 2.85, "electronic_permittivity": 8.1, "refractive_index_at_589_nm": 3.18, "refractive_index_at_589_nm_by_polarisation": {"at 15° from c": 3.07, "at 28° from a": 3.19, "along b": 3.29}, "birefringence_at_long_wavelengths": 0.165, "birefringence_at_589_nm": 0.219, "abbe_number": null, "onset_of_direct_absorption_at_1_per_μm_eV": 1.22, "onset_above_band_gap_eV": 0.14, "onset_of_direct_absorption_at_10_per_μm_eV": 2.48, "direct_absorption_at_589_nm_per_μm": 4.5, "efficiency_of_an_ideal_solar_cell_0.5_μm_thick_by_direct_absorption_percent": 28.2}, "structure": {"cell": {"a": 9.759, "b": 7.988, "c": 8.343, "beta": 102.45}, "sites": [["Mg", "4e", 0.0732, 0.2498, 0.3881], ["Mg", "4e", 0.3862, 0.608, 0.2235], ["As", "4e", 0.0848, 0.7321, 0.9016], ["As", "4e", 0.2332, 0.5202, 0.4403], ["As", "4e", 0.2507, 0.5032, 0.9267], ["As", "4e", 0.379, 0.5624, 0.713]], "relaxed_in": "r²SCAN+rVV10", "starting_structure": "a guess, made by putting other elements into another crystal's structure, and relaxing or resizing it with learned potentials"}, "ground_state": {"method": "r²SCAN+rVV10", "program": "dft", "energy_above_hull_meV_per_atom": 87, "magnetic_order": "none"}, "notes_on_the_results": {"notes": ["Every transition is moved up by 0.42 eV, which makes the least direct gap 1.08 eV, as in HSE06. That is also its band gap.", "The transition across r²SCAN+rVV10's least direct gap, at Γ, is weak: its Kane energy 2|p|²/m is 0.62 eV, as a mean over polarisations. The first transition at that point whose mean Kane energy is 1 eV or more lies 0.66 eV higher.", "Some polarisation reaches 1 per μm at 1.10 eV, and at 1.96 eV all of them do, a spread of 0.85 eV. The first polarisation lies at 3° from c and the last along b, 90° apart.", "Up to 8 eV, the mean ε₂, smoothed by 0.1 eV, has peaks of 1.4 at 1.6 eV and 12 at 5.7 eV.", "Light of 589 nm lies above the direct gap, so the index there is the real part of a complex one, which we haven't tested and which can change fast with the wavelength. The mean index rises by 0.3318 from 656 to 486 nm, for an Abbe number of 6.6, which doesn't count, since the crystal absorbs at or near those wavelengths.", "Sunlight (AM1.5G) offers 44.6 mA/cm² above the band gap of 1.08 eV, of which a film 500 nm thick on a mirror, with no reflection at its front, absorbs 39.1. With only the radiative loss of a perfect absorber with that gap, a film's efficiency would be 28.2%.", "The remaining notes are on the crystal's structure and ground state.", "Another structure of this formula, one from Alexandria in space group I4_122, lies 39 meV per atom below the crystal.", "At its size, the gap in r²SCAN+rVV10 is typically 20 to 40% too narrow, by our tests, and can be under half the real one."]}, "run_times": {"this_property": ["HSE06 single point with band energies (24 atoms, 24 k-points, bands at 4 k-points): 40 s on 32 vCPUs (AMD EPYC).", "r²SCAN+rVV10 single point with independent-particle optics (24 atoms, 54 k-points, 274 bands, k·p interpolation between the k-points): 61 s on 16 vCPUs (AMD EPYC).", "r²SCAN+rVV10 single point with independent-particle optics (24 atoms, 54 k-points, 1 k-point for the optics, 37 empty bands): 34 s on 16 vCPUs (AMD EPYC).", "Together these used 47 vCPU-minutes."]}}